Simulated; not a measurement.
{"formula": "Sr2ZnO3", "space_group": "Immm", "property": "spin–orbit splittings at the band edges", "method": {"name": "r²SCAN with spin–orbit coupling", "program": "dft", "known_error": "In our tests on 11 semiconductors with no atom heavier than tellurium, r²SCAN's split-off energies were typically 5% under the measured ones (in Carrier and Wei, arXiv:cond-mat/0403409), while its gaps are usually too narrow, and its spin splittings have had only one test against measurement (Sakano et al., arXiv:1205.3005)."}, "notes": ["The bands, and so the gap, were made self-consistent with spin–orbit coupling, with no atom moved.", "The crystal has an inversion, which with time reversal keeps every level twofold, so no band's spins are split.", "Coordinates of k are in the reciprocal axes of the conventional cell.", "The remaining notes are on the crystal's structure and ground state.", "The gap of an oxide of Zn, Cd, In or tetravalent Sn in r²SCAN is often half the real one."], "caution": "The crystal's structure or ground state is in some doubt; see the notes after the results.", "structure": {"cell": {"a": 3.478, "b": 3.977, "c": 12.941}, "sites": [["Sr", "4i", 0, 0, 0.3501], ["Zn", "2a", 0, 0, 0], ["O", "2d", 0.5, 0, 0.5], ["O", "4i", 0, 0, 0.1571]], "relaxed_in": "r²SCAN", "starting_structure": "a calculated one from the Open Quantum Materials Database"}, "values": {"r²SCAN_gap_without_the_coupling_eV": 1.45, "r²SCAN_gap_with_the_coupling_eV": 1.45, "valence_top_at": "zone-boundary point k = (0.5, 0.5, 0)", "conduction_bottom_at": "Γ", "valence_spin_splitting_meV": 0, "valence_spin_splitting_coefficient_α_eV_Å": 0, "conduction_spin_splitting_meV": 0, "conduction_spin_splitting_coefficient_α_eV_Å": 0}, "ground_state": {"method": "r²SCAN", "program": "dft", "energy_above_hull_meV_per_atom": 90, "magnetic_order": "none"}, "notes_on_the_results": {"notes": ["Without the coupling, neither edge is a threefold level that lies clear of the other bands, so no split-off energy is given.", "The remaining notes are on the crystal's structure and ground state.", "Another structure of this formula, one built by analogy with a form of Sr₂ZnS₃, in space group Pnma, lies 85 meV per atom below the crystal."]}, "run_times": {"this_property": ["r²SCAN+SOC single point with band energies (6 atoms, 144 k-points, with a search for the band edges over many further k-points): 8 s on 16 vCPUs (AMD EPYC)."]}}